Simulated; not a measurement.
{"subject": "Diffusion of one Rh adatom on monolayer WS₂", "series": ["Adatoms on monolayer WS₂, in which the adatom changes", "Rh adatoms on free-standing monolayers, in which the monolayer changes"], "substrate": "The cell has W₁₆S₃₂ and one adatom, in 12.68 × 12.68 Å at 60°, and is 18.6 Å high. The sheet is free-standing, with no atom held, and its unstrained r²SCAN+rVV10 lattice constant is 3.170 Å. The clean slab was relaxed in each semilocal method, also from one random shake, which found nothing lower by over 0.02 eV.", "method": {"r²SCAN+rVV10": "Plane-wave PAW in the DFT code, with a cutoff of 450 eV (the middle of a smooth one), 2 × 2 k-points centred on Γ, Gaussian smearing of 0.01 eV extrapolated to zero, and a dipole correction. Spin is collinear, with a free moment. Each site and saddle is converged to 0.03 eV/Å on DFT's own forces, and each saddle's DFT curvature along its path is negative or nearly zero, unless a doubt says otherwise. Forces had an SCF tolerance of 1e-6 eV an atom, which is looser than the default. Each energy had the default, and the program's search for lower electronic states.", "rev-vdW-DF2": "Converged in the same way at its own lattice constant (+0.1%), with a cutoff of 420 eV. Its points began at r²SCAN+rVV10's, and it had no search of its own for other sites or paths.", "PBEsol": "Converged in the same way at its own lattice constant (-0.8%), with a cutoff of 420 eV. Its points began at r²SCAN+rVV10's, and it had no search of its own for other sites or paths.", "HSE06+D3(BJ)": "Single points on r²SCAN+rVV10's structures, at 420 eV, with the search for lower electronic states. D3 has its published weights, under which its coefficients can jump along a path, so the barriers are HSE06's without it. Only each route's highest saddle was repeated.", "search": "The learned potential PET-MAD-S v1.6.0, corrected to this case's 31 r²SCAN+rVV10 points, proposed the structures. From 6 unlike places it found 2 sites and traced 2 paths between sites. Exchange with the surface's atoms isn't covered. Every energy here is DFT's, but which sites a saddle joins, and the stability of each point in other directions, rest on that corrected potential.", "left_out": "The energies have no zero-point or thermal part, and no spin–orbit coupling. The cell is neutral, and the surface has no defects but those named."}, "known_errors": ["Against 87 measured barriers on flat faces, mostly of metals, r²SCAN+rVV10's median error is 26% (0.08 eV), more often too high than too low, which misses our mark of 20%. Between cases that share an adatom or a substrate and differ by over 0.1 eV, it has the right order in 169 of 186 pairs, with a mean error of 47% of the mean difference. The measurements have errors too, and those of different laboratories sometimes differ severalfold. Only 9 of them aren't on metals (Ge(001), Si(001), TiO2(110), graphene), and there the median error is 31% (0.09 eV), or 26% in PBEsol.", "Against 26 measured adsorption energies of metal atoms, nearly all on metals, r²SCAN+rVV10's median error is 26% (0.53 eV; always guessing the measured median gives 15%), and it binds too strongly in 21. That misses our mark of 10%.", "A harder search from other starts, begun on another potential, was made for 10 random cases of this sort. It changed 1 of 8 barriers by over 0.03 eV (+0.03 eV), and 1 more had a value in only one of the searches. Rearranged structures are only met by chance, and it met one over 0.1 eV below the usual search's lowest in none of those cases. In one its lowest site was 0.4 eV (15%) higher.", "In 5 random cases on sheets, a wider cell changed barriers by a mean of 0.01 eV (2% of their mean size) and at most 0.02 eV, and adsorption energies by a mean of 0.03 eV (1% of their mean size) and at most 0.08 eV. In 1 case the larger cell gave no barrier."], "meanings": "An adsorption energy is from the clean slab and the free atom, and is negative where the atom binds. A barrier for hopping is the highest saddle on the lowest route that was found from the adatom's lowest site to a copy of it, less that site's energy. A structure counts as rearranged, and not as a site, if an atom of the slab has left its place, or if the adatom lies over 2 Å below where it would touch the slab from above (by covalent radii).", "energies_eV": {"barrier for hopping, in the easiest direction": {"r²SCAN+rVV10": 0.769, "rev-vdW-DF2": 0.811, "PBEsol": 0.924, "HSE06": 0.635}, "adsorption energy": {"r²SCAN+rVV10": -2.668, "rev-vdW-DF2": -2.992, "PBEsol": -3.569, "HSE06+D3(BJ)": -2.467}}, "agreement_between_methods": ["The barrier for hopping spans 0.289 eV among these 4 methods, or 37% of their mean size.", "The adsorption energy spans 1.102 eV among these 4 methods, or 38% of their mean size.", "They agree on the sign of each energy that more than one of them gives."], "rates_per_second": {"about": "At 25, 100, 250 and 400 °C, for crossing one copy of that saddle from the site that its barrier counts from, by transition-state theory with no tunnelling or recrossing. Every method takes r²SCAN+rVV10's prefactors, which treat the adatom alone, on a held slab, as a quantum harmonic oscillator. The prefactors haven't been checked against measurements, and an error of 0.1 eV in a barrier changes a rate 49-fold at 25 °C and 5.6-fold at 400 °C.", "hopping, in the easiest direction": {"prefactor": "6.5e12, 6.4e12, 6.4e12, 6.3e12 (from vibrations of 4.2, 4.4 and 5.3 THz at the site, and 3.7 and 4.3 THz across the saddle)", "r²SCAN+rVV10": "6.5e-1, 2.6e2, 2.5e5, 1.1e7", "rev-vdW-DF2": "1.3e-1, 7.2e1, 9.8e4, 5.4e6", "PBEsol": "1.6e-3, 2.1e0, 8.0e3, 7.6e5", "HSE06": "1.2e2, 1.7e4, 4.9e6, 1.1e8", "fastest_over_slowest": "7.7e4, 8.0e3, 6.1e2, 1.5e2"}}, "routes_in_r²SCAN+rVV10": {"barrier for hopping, in the easiest direction": "Routes of this height span the whole plane. On the corrected potential one of them has 2 moves, of 1.9 and 1.8 Å, and advances by (1.6, -2.8) Å."}, "sites_and_saddles_in_r²SCAN+rVV10": {"lowest site": {"place": "the site above W", "nearest_neighbours_A": "2 S at 2.25, 1 S at 2.28, 1 W at 2.74", "height_over_the_clean_slab's_outermost_atom_A": 1.22, "most_displaced_atom_of_the_slab": "S, by 0.14 Å", "adatom's_Bader_charge_e": 0.25, "adatom's_Hirshfeld_moment_muB": 0.71, "cell's_moment_muB": 1.0, "highest_filled_and_lowest_empty_level_at_the_sampled_k_points_from_the_vacuum_eV": {"r²SCAN+rVV10": [-5.06, -4.69], "HSE06+D3(BJ)": [-5.35, -4.13]}, "atoms_around_the_adatom_A": "Rh 0.00 0.00 0.00; S 0.07 -1.93 -1.16; S -1.63 1.03 -1.16; S 1.70 0.98 -1.15; W 0.03 0.02 -2.74; S -3.12 -1.80 -1.21; S 3.22 -1.82 -1.22; S 0.03 3.70 -1.22; W -1.54 -2.73 -2.77; W -3.13 0.03 -2.77"}, "saddle of the hop": {"energy_over_the_lowest_site_eV": 0.769, "place": "0.6 Å from a hexagon's centre", "nearest_neighbours_A": "2 S at 2.25, 1 S at 2.80, 1 W at 3.31", "height_over_the_clean_slab's_outermost_atom_A": 1.52, "most_displaced_atom_of_the_slab": "S, by 0.07 Å", "adatom's_Bader_charge_e": 0.28, "adatom's_Hirshfeld_moment_muB": 0.91, "cell's_moment_muB": 1.0, "highest_filled_and_lowest_empty_level_at_the_sampled_k_points_from_the_vacuum_eV": {"r²SCAN+rVV10": [-4.78, -4.19], "HSE06+D3(BJ)": [-5.03, -3.45]}, "adatom's_rough_share_of_the_motion_along_the_path": 0.9, "atoms_around_the_adatom_A": "Rh 0.00 0.00 0.00; S 0.56 1.57 -1.51; S -1.09 -1.27 -1.51; S 2.04 -1.18 -1.50; W -1.07 0.62 -3.07; S -2.66 1.53 -1.50; W 2.10 0.64 -3.09; W 0.49 -2.14 -3.09"}, "other site 1": {"energy_over_the_lowest_site_eV": 0.733, "place": "a hexagon's centre", "nearest_neighbours_A": "2 S at 2.32, 1 S at 2.42", "height_over_the_clean_slab's_outermost_atom_A": 1.52, "most_displaced_atom_of_the_slab": "S, by 0.06 Å", "adatom's_Bader_charge_e": 0.27, "adatom's_Hirshfeld_moment_muB": 0.84, "cell's_moment_muB": 1.0, "highest_filled_and_lowest_empty_level_at_the_sampled_k_points_from_the_vacuum_eV": {"r²SCAN+rVV10": [-4.61, -4.17]}, "atoms_around_the_adatom_A": "Rh 0.00 0.00 0.00; S 1.59 -0.78 -1.50; S -1.59 -0.78 -1.50; S 0.00 1.89 -1.51; W 0.00 -1.71 -3.08; W -1.60 1.03 -3.10; W 1.60 1.03 -3.10; S 0.00 -3.53 -1.51; S -3.17 1.95 -1.52; S 3.17 1.95 -1.52"}}, "clean_surface": {"band_edges_on_a_Γ_centred_3x3_mesh_from_the_vacuum_eV": {"r²SCAN+rVV10": [-5.95, -3.98], "HSE06+D3(BJ)": [-6.12, -3.79]}, "the_same_at_the_k_points_of_the_adatom's_runs,_which_can_miss_the_edges": {"r²SCAN+rVV10": [-5.98, -3.7], "HSE06+D3(BJ)": [-6.19, -3.47]}}, "free_atom": {"moment_muB": {"r²SCAN+rVV10": 3.0, "rev-vdW-DF2": 3.0, "PBEsol": 3.0, "HSE06+D3(BJ)": 3.0}}, "run_times": ["r²SCAN+rVV10 scan of a sheet's lattice constant in the DFT code (3 atoms): 13 s on 8 vCPUs (AMD EPYC).", "r²SCAN+rVV10 relaxation of a clean slab (48 atoms): 66 s on 16 vCPUs (AMD EPYC).", "search for sites and paths on the learned potential PET-MAD-S v1.6.0 (49 atoms): 63 s on 8 vCPUs (Intel Xeon).", "r²SCAN+rVV10 single points that steer the search in the DFT code, 5 runs (49 atoms): 14 to 40 s each on one H100.", "search for sites and paths on the learned potential PET-MAD-S v1.6.0, corrected to the DFT points so far, 3 runs (49 atoms): 155 to 430 s each on 8 vCPUs (AMD EPYC, Intel Xeon).", "r²SCAN+rVV10 points that settle a minimum, and its search for lower states, in the DFT code, 2 runs (49 atoms): 88 to 143 s each on one H100.", "r²SCAN+rVV10 points that settle a saddle, and its search for lower states, in the DFT code (49 atoms): 49 s on one H100.", "r²SCAN+rVV10 single point of a clean slab, with the search for lower states, in the DFT code (48 atoms): 67 s on 16 vCPUs (AMD EPYC).", "r²SCAN+rVV10 states of a free atom in the DFT code (1 atoms): 35 s on 8 vCPUs (AMD EPYC).", "r²SCAN+rVV10 single point of a clean slab, for its band edges, in the DFT code (48 atoms): 16 s on 32 vCPUs (Intel Xeon).", "r²SCAN+rVV10 single points for the adatom's vibrations in the DFT code, 2 runs (49 atoms): 23 to 24 s each on one H100.", "rev-vdW-DF2 scan of a sheet's lattice constant in the DFT code (3 atoms): 23 s on 8 vCPUs (AMD EPYC).", "rev-vdW-DF2 relaxation of a clean slab, 2 runs (48 atoms): 11 to 73 s each on 16 vCPUs (AMD EPYC, Intel Xeon 6975P-C).", "rev-vdW-DF2 single point of a clean slab, with the search for lower states, in the DFT code (48 atoms): 62 s on 16 vCPUs (Intel Xeon).", "rev-vdW-DF2 states of a free atom in the DFT code (1 atoms): 26 s on 8 vCPUs (AMD EPYC).", "rev-vdW-DF2 points that settle a minimum, and its search for lower states, in the DFT code (49 atoms): 50 s on one H100.", "rev-vdW-DF2 points that settle a saddle, and its search for lower states, in the DFT code (49 atoms): 46 s on one H100.", "PBEsol scan of a sheet's lattice constant in the DFT code (3 atoms): 12 s on 8 vCPUs (AMD EPYC).", "PBEsol relaxation of a clean slab, 2 runs (48 atoms): 9 to 92 s each on 16 vCPUs (AMD EPYC, Intel Xeon).", "PBEsol single point of a clean slab, with the search for lower states, in the DFT code (48 atoms): 34 s on 16 vCPUs (AMD EPYC).", "PBEsol states of a free atom in the DFT code (1 atoms): 15 s on 8 vCPUs (AMD EPYC).", "PBEsol points that settle a minimum, and its search for lower states, in the DFT code (49 atoms): 42 s on one H100.", "PBEsol points that settle a saddle, and its search for lower states, in the DFT code (49 atoms): 33 s on one H100.", "HSE06+D3(BJ) single point of a clean slab, with the search for lower states, in the DFT code (48 atoms): 701 s on 32 vCPUs (AMD EPYC 9755).", "HSE06+D3(BJ) states of a free atom in the DFT code (1 atoms): 34 s on 8 vCPUs (AMD EPYC).", "HSE06+D3(BJ) single point of a clean slab, for its band edges, in the DFT code (48 atoms): 32 s on 32 vCPUs (Intel Xeon).", "HSE06+D3(BJ) single points, with the search for lower states, in the DFT code (49 atoms): 54 s on one H100."]}